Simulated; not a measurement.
{"material": "amorphous SiO₂/largely crystalline HfO₂ with an oxide layer of 50% Sn and 50% Ti, at 10.9×10¹⁴ cations/cm²", "family": "thinner and thicker dipole layers between amorphous silica and largely crystalline hafnia", "design": {"dopant": "Ti", "codopant": "Sn", "share": 50, "cations": 12}, "added_cations_1e14_per_cm2": {"Sn": 5.44, "Ti": 5.44}, "method": "Learned potentials made this structure. NEP89 quenched the two films, and PET-MAD relaxed them, and then, with every mass set to 25 u, melted the middle of the stack at 5000 K, held it at 3200 K for 4.5 ps, cooled it to 1400 K in 9 ps and then to 100 K, and relaxed it. r²SCAN at 500 eV (PAW, Γ point, dipole correction) then relaxed it for up to 12 steps, towards 0.12 eV/Å. Atoms tagged 0 stayed where the potentials put them, and those tagged 2 moved as one body. The undoped stacks' and crystalline oxides' values were calculated beforehand in the DFT code, with the same PAW files. A threshold shift is the vacuum step of a blank, which is the same stack with a layer of HfO₂, less this stack's. The blank's layer has as many cations as this one. What HSE06 adds to the blank is taken from a blank with eight. No cell was tested for whether bonds still join the silica to the hafnia.", "check_against_measurements": "At this dose the method failed its check. With La, Al and Y, mean shifts from the blank were 0.37 V off, where predicting no shift gives 0.29, though the three came out in the measured order. From the stack with no layer, which wasn't the check's zero, they were 0.20 V off. The measured values were interpolated or scaled from other doses, and the other elements and quantities are unchecked at this one. No measured shift was compared for Sn. Measured with Ti alone, in other stacks: about +0.25 V for 1 nm of its oxide (Maeng et al., Applied Physics Letters 96, 082905, 2010).", "limits": "There is no silicon channel, gate metal or fixed charge, and the layer was put at the interface by hand. The potentials have no explicit long-range electrostatics. PET-MAD's energies favour large dipoles more than r²SCAN's do, so it probably exaggerates differences between layers. The slab's free faces can set its gap. The melt's height is fixed by an assumed volume for each oxide, which the added thickness mostly repeats.", "note": "This is one small glass. Its step scatters from glass to glass by 0.6 to 1.2 V, depending on the layer, so only the mean of many is a prediction. A state's shares are as the DFT code divides it among the atoms, and another division would give other shares.", "zero_of_the_shifts": "The blank only adds HfO₂ to HfO₂, which should shift nothing, yet its vacuum step lies 0.41 ± 0.05 V from that of the stack with no layer, for an unknown cause. So the zero of these shifts is unsure by about that much, and those from the blank were mostly more negative than the measured ones. This layer's mean shift is negative from the blank and positive from the stack with no layer, so the calculation doesn't show which way it moves a threshold.", "threshold_shift_of_all_cells_V": {"mean": -0.137, "standard_error": 0.065, "cells": 120, "mean_from_the_stack_with_no_layer": 0.294}, "r2SCAN": {"vacuum_step_hafnia_less_silica_eV": -1.645, "slab_gap_eV": 2.858, "highest_filled_state_shares": {"O": 0.96, "Si": 0.0, "Hf": 0.01, "Sn": 0.02, "Ti": 0.01}, "lowest_empty_state_shares": {"O": 0.28, "Si": 0.0, "Hf": 0.04, "Sn": 0.07, "Ti": 0.61}, "threshold_shift_V": -0.4, "largest_force_left_eV_per_angstrom": 0.08, "dopants": {"Sn": {"effective_coordination_number": 4.84, "oxygen_bond_angstrom": 2.025, "share_of_its_oxygens_on_Si": 0.25, "share_of_its_oxygens_on_Hf": 0.42}, "Ti": {"effective_coordination_number": 4.37, "oxygen_bond_angstrom": 1.88, "share_of_its_oxygens_on_Si": 0.14, "share_of_its_oxygens_on_Hf": 0.43}}, "Si_O_Si_bridges": 44, "oxygens_on_one_Si": 8, "O_O_bonds": 0}, "structure_from_the_learned_potentials": {"cell_angstrom": [10.5, 10.5, 30.0], "elements": "O O O O Si O O Si O O O Si O O Si O O Si O O O O O O O O O O Si O Si O Si O O Si O Si O O O O Si O Si O O Si O O Si Si Si O O Si O O O O O Si Si O Si Si O Si Si Si O O O O O O O O O O Hf Hf Hf Hf Hf O Hf O O Hf Hf O O O O O O O O Hf O O O Hf Hf O Hf O O Hf Hf O Hf O O Hf O O O O O O Hf O O Hf Hf Hf O O Hf Hf Hf O Hf O O O O O O O O O Sn O Sn O Sn O O O O Sn Ti O O O O O O O O Sn O O O Ti Ti Sn O O Ti O O O O Ti O Ti", "tags": "010000101011000010001100101101100111011101101010101010001111111000110110212121212221211122121222221122121221111222212111122112112111222211111221111111111111111111111111111111111111", "positions_angstrom": [[1.927, 1.31, 7.529], [2.243, 9.45, 14.77], [3.949, 4.829, 5.757], [0.362, 1.265, 5.408], [1.901, 1.433, 5.896], [4.692, 8.739, 5.273], [6.75, 7.492, 11.484], [2.369, 4.428, 5.887], [8.642, 1.135, 13.454], [0.579, 6.617, 7.331], [9.895, 6.023, 13.763], [3.085, 5.046, 12.053], [9.398, 4.539, 7.108], [5.057, 4.369, 7.958], [8.849, 8.543, 5.953], [2.846, 0.21, 5.381], [9.474, 2.033, 16.548], [0.757, 1.27, 8.645], [10.086, 7.746, 5.232], [2.122, 8.178, 5.752], [5.086, 8.23, 15.981], [10.214, 3.922, 11.905], [7.41, 8.107, 5.32], [7.438, 3.297, 8.334], [6.403, 2.661, 12.596], [5.612, 6.641, 6.567], [4.829, 7.879, 9.397], [2.315, 8.055, 9.88], [5.364, 5.053, 6.527], [2.029, 1.128, 13.46], [5.111, 2.702, 11.652], [6.166, 9.104, 7.391], [8.04, 3.655, 6.857], [5.531, 2.766, 10.081], [0.051, 4.96, 9.43], [8.861, 8.073, 9.126], [9.86, 1.13, 7.84], [8.682, 10.11, 13.963], [4.29, 1.294, 11.696], [0.682, 2.47, 9.752], [2.357, 2.89, 5.334], [8.043, 9.194, 9.997], [7.338, 6.159, 10.754], [6.804, 4.389, 6.046], [0.618, 3.903, 10.535], [1.598, 4.3, 7.343], [3.96, 9.126, 11.554], [5.981, 8.136, 6.084], [6.354, 10.155, 11.759], [1.528, 5.65, 5.133], [4.877, 10.402, 11.143], [9.491, 1.085, 6.253], [6.11, 3.892, 9.105], [8.904, 10.156, 5.802], [3.611, 9.394, 7.579], [0.962, 7.053, 5.814], [4.274, 3.967, 12.136], [10.339, 8.115, 9.705], [8.247, 6.631, 9.503], [1.065, 10.427, 9.48], [6.279, 5.176, 10.077], [7.41, 8.982, 11.49], [3.725, 7.801, 10.612], [8.875, 8.168, 7.527], [4.966, 9.235, 8.47], [0.256, 5.11, 7.846], [3.7, 6.442, 11.459], [9.252, 4.812, 12.885], [3.306, 9.262, 5.98], [1.059, 9.0, 10.218], [5.052, 10.459, 9.512], [8.444, 2.309, 6.033], [2.655, 6.569, 24.805], [2.658, 0.211, 21.191], [2.651, 1.32, 24.808], [7.655, 9.987, 15.228], [6.153, 9.009, 24.864], [9.766, 2.796, 20.874], [4.4, 1.359, 22.854], [2.764, 7.969, 20.376], [9.654, 5.198, 23.334], [4.403, 2.612, 24.438], [0.904, 7.861, 24.436], [9.553, 4.298, 19.371], [7.902, 7.862, 24.435], [4.197, 10.184, 19.272], [0.867, 6.798, 20.834], [9.653, 0.251, 21.218], [7.902, 1.362, 22.853], [0.904, 2.611, 24.436], [0.956, 1.602, 20.713], [2.654, 9.01, 24.867], [9.939, 5.368, 17.323], [0.905, 4.083, 23.048], [0.899, 1.36, 22.852], [2.654, 3.761, 24.865], [9.652, 6.566, 24.806], [7.9, 6.611, 22.851], [2.605, 5.581, 21.257], [1.034, 6.756, 17.58], [6.152, 6.568, 24.806], [9.654, 3.757, 24.859], [7.942, 8.337, 19.264], [2.656, 10.448, 23.339], [9.641, 9.431, 19.607], [6.153, 1.319, 24.808], [6.153, 5.198, 23.335], [9.823, 9.793, 17.356], [9.676, 5.472, 21.126], [7.861, 6.909, 20.771], [4.503, 1.386, 20.636], [7.903, 9.335, 23.048], [6.153, 10.448, 23.338], [9.654, 9.006, 24.859], [6.154, 3.76, 24.862], [7.967, 1.675, 20.727], [4.401, 6.609, 22.849], [2.951, 3.02, 17.462], [8.262, 0.464, 19.118], [2.724, 2.667, 20.452], [6.163, 5.444, 21.195], [4.403, 4.082, 23.048], [4.403, 7.86, 24.436], [7.402, 6.68, 16.043], [7.968, 3.023, 19.135], [7.904, 2.612, 24.436], [6.096, 9.194, 19.322], [6.251, 4.112, 19.506], [4.403, 9.333, 23.049], [0.153, 7.564, 15.995], [2.566, 4.145, 19.03], [4.429, 6.608, 20.678], [9.655, 10.448, 23.336], [0.907, 9.334, 23.049], [2.654, 5.197, 23.336], [7.903, 4.084, 23.047], [6.206, 0.148, 20.971], [6.024, 7.952, 20.975], [6.169, 2.71, 21.058], [9.621, 8.024, 21.161], [5.176, 2.268, 18.891], [9.654, 1.316, 24.808], [0.902, 6.609, 22.851], [5.248, 7.343, 18.63], [9.187, 6.115, 15.618], [8.44, 9.067, 12.747], [2.902, 4.541, 15.303], [10.21, 9.881, 14.508], [7.414, 2.445, 14.205], [4.62, 5.481, 15.293], [1.109, 3.684, 15.599], [2.398, 5.2, 13.491], [4.326, 4.968, 19.475], [8.227, 0.569, 17.058], [0.88, 9.537, 16.293], [4.777, 0.035, 14.202], [5.844, 4.359, 17.437], [2.569, 5.6, 17.183], [0.975, 9.252, 11.808], [4.273, 0.553, 16.553], [0.489, 7.926, 19.153], [6.706, 1.912, 15.989], [8.55, 4.036, 14.176], [5.562, 6.371, 16.771], [0.966, 0.094, 19.351], [7.858, 5.516, 19.294], [6.518, 10.067, 17.494], [5.602, 9.852, 15.783], [1.25, 10.057, 13.397], [4.876, 2.524, 16.922], [1.509, 0.824, 16.304], [3.918, 2.704, 15.064], [2.515, 9.491, 19.382], [2.072, 4.433, 10.944], [8.109, 5.35, 11.897], [0.641, 2.942, 18.705], [2.064, 8.795, 17.52], [3.318, 0.823, 14.848], [0.96, 5.434, 19.293], [0.747, 2.433, 16.812]]}, "structure_after_r2SCAN": {"cell_angstrom": [10.5, 10.5, 30.0], "elements": "O O O O Si O O Si O O O Si O O Si O O Si O O O O O O O O O O Si O Si O Si O O Si O Si O O O O Si O Si O O Si O O Si Si Si O O Si O O O O O Si Si O Si Si O Si Si Si O O O O O O O O O O Hf Hf Hf Hf Hf O Hf O O Hf Hf O O O O O O O O Hf O O O Hf Hf O Hf O O Hf Hf O Hf O O Hf O O O O O O Hf O O Hf Hf Hf O O Hf Hf Hf O Hf O O O O O O O O O Sn O Sn O Sn O O O O Sn Ti O O O O O O O O Sn O O O Ti Ti Sn O O Ti O O O O Ti O Ti", "tags": "010000101011000010001100101101100111011101101010101010001111111000110110212121212221211122121222221122121221111222212111122112112111222211111221111111111111111111111111111111111111", "positions_angstrom": [[1.927, 1.31, 7.529], [2.576, 9.186, 14.604], [3.949, 4.829, 5.757], [0.362, 1.265, 5.408], [1.901, 1.433, 5.896], [4.692, 8.739, 5.273], [6.841, 7.396, 11.486], [2.369, 4.428, 5.887], [8.886, 0.985, 13.322], [0.579, 6.617, 7.331], [10.048, 5.969, 13.626], [3.232, 4.995, 12.009], [9.398, 4.539, 7.108], [5.057, 4.369, 7.958], [8.849, 8.543, 5.953], [2.846, 0.21, 5.381], [9.84, 1.774, 16.372], [0.757, 1.27, 8.645], [10.086, 7.746, 5.232], [2.122, 8.178, 5.752], [5.397, 7.97, 15.863], [10.367, 3.844, 11.868], [7.41, 8.107, 5.32], [7.438, 3.297, 8.334], [6.627, 2.618, 12.479], [5.612, 6.641, 6.567], [4.891, 7.873, 9.391], [2.383, 8.025, 9.802], [5.364, 5.053, 6.527], [2.339, 0.931, 13.388], [5.26, 2.652, 11.632], [6.166, 9.104, 7.391], [8.04, 3.655, 6.857], [5.548, 2.711, 10.038], [0.127, 4.952, 9.438], [8.902, 8.002, 9.103], [9.86, 1.13, 7.84], [8.988, 9.956, 13.818], [4.466, 1.24, 11.765], [0.756, 2.453, 9.742], [2.357, 2.89, 5.334], [8.09, 9.123, 9.957], [7.407, 6.073, 10.729], [6.804, 4.389, 6.046], [0.746, 3.886, 10.499], [1.598, 4.3, 7.343], [3.988, 9.097, 11.546], [5.981, 8.136, 6.084], [6.45, 10.038, 11.74], [1.528, 5.65, 5.133], [4.974, 10.34, 11.16], [9.491, 1.085, 6.253], [6.109, 3.87, 9.091], [8.904, 10.156, 5.802], [3.611, 9.394, 7.579], [0.962, 7.053, 5.814], [4.434, 3.924, 12.13], [10.392, 8.026, 9.644], [8.289, 6.555, 9.462], [1.05, 10.392, 9.443], [6.296, 5.124, 10.095], [7.51, 8.877, 11.453], [3.771, 7.775, 10.578], [8.875, 8.168, 7.527], [4.966, 9.235, 8.47], [0.256, 5.11, 7.846], [3.776, 6.415, 11.418], [9.392, 4.742, 12.795], [3.306, 9.262, 5.98], [1.099, 8.941, 10.125], [5.076, 10.441, 9.53], [8.444, 2.309, 6.033], [3.101, 6.27, 24.594], [3.092, -0.097, 20.981], [3.096, 1.02, 24.596], [8.001, 9.756, 15.103], [6.598, 8.71, 24.652], [10.203, 2.513, 20.676], [4.846, 1.06, 22.642], [3.173, 7.666, 20.15], [10.099, 4.899, 23.122], [4.849, 2.313, 24.226], [1.35, 7.562, 24.224], [9.983, 4.021, 19.158], [8.347, 7.563, 24.224], [4.632, 9.912, 19.081], [1.289, 6.511, 20.62], [10.099, -0.037, 21.014], [8.348, 1.063, 22.641], [1.349, 2.312, 24.225], [1.369, 1.296, 20.511], [3.099, 8.71, 24.656], [10.352, 5.108, 17.129], [1.35, 3.784, 22.836], [1.345, 1.061, 22.64], [3.099, 3.461, 24.654], [10.097, 6.267, 24.594], [8.346, 6.312, 22.639], [3.029, 5.277, 21.038], [1.484, 6.483, 17.37], [6.597, 6.269, 24.594], [10.099, 3.458, 24.647], [8.35, 8.076, 19.093], [3.101, 10.149, 23.127], [10.065, 9.141, 19.404], [6.598, 1.02, 24.596], [6.598, 4.899, 23.123], [10.204, 9.521, 17.167], [10.123, 5.181, 20.911], [8.293, 6.631, 20.574], [4.951, 1.104, 20.438], [8.348, 9.035, 22.836], [6.599, 10.149, 23.126], [10.099, 8.707, 24.647], [6.599, 3.461, 24.651], [8.407, 1.397, 20.528], [4.846, 6.31, 22.637], [3.381, 2.805, 17.275], [8.733, 0.21, 18.919], [3.149, 2.355, 20.268], [6.604, 5.158, 20.983], [4.848, 3.783, 22.837], [4.848, 7.561, 24.224], [7.753, 6.512, 16.014], [8.403, 2.748, 18.94], [8.349, 2.313, 24.225], [6.495, 8.883, 19.141], [6.693, 3.834, 19.304], [4.849, 9.033, 22.837], [0.54, 7.328, 15.835], [2.99, 3.848, 18.891], [4.858, 6.311, 20.475], [10.1, 10.148, 23.124], [1.352, 9.035, 22.838], [3.099, 4.898, 23.124], [8.348, 3.785, 22.835], [6.649, -0.143, 20.763], [6.442, 7.66, 20.797], [6.606, 2.428, 20.862], [10.058, 7.743, 20.977], [5.61, 1.987, 18.7], [10.099, 1.016, 24.597], [1.348, 6.31, 22.64], [5.623, 7.051, 18.467], [9.511, 5.946, 15.519], [8.636, 8.938, 12.62], [3.298, 4.287, 15.137], [10.518, 9.738, 14.364], [7.669, 2.306, 14.054], [5.064, 5.161, 15.067], [1.504, 3.413, 15.438], [2.607, 5.14, 13.48], [4.755, 4.663, 19.295], [8.615, 0.301, 16.88], [1.272, 9.266, 16.134], [5.119, -0.252, 14.081], [6.261, 4.1, 17.253], [3.054, 5.382, 16.954], [1.039, 9.132, 11.721], [4.63, 0.288, 16.411], [0.856, 7.604, 18.933], [7.064, 1.676, 15.836], [8.761, 3.929, 14.099], [5.888, 6.091, 16.588], [1.397, -0.21, 19.151], [8.296, 5.246, 19.094], [6.899, 9.83, 17.355], [5.943, 9.584, 15.657], [1.561, 9.866, 13.27], [5.272, 2.273, 16.745], [1.908, 0.563, 16.167], [4.301, 2.439, 14.888], [2.961, 9.22, 19.194], [2.216, 4.377, 10.904], [8.229, 5.236, 11.815], [1.07, 2.646, 18.52], [2.468, 8.51, 17.341], [3.67, 0.566, 14.716], [1.411, 5.154, 19.066], [1.116, 2.163, 16.629]]}, "run_times": ["melt and quench of 2 cells with the learned potential PET-MAD, 64 runs (180 atoms): 2,502 to 6,397 s each on 4 vCPUs (AMD EPYC, Intel Xeon).", "r²SCAN relaxation, 127 runs (180 atoms): 124 to 801 s each on 16 vCPUs (AMD EPYC, Intel Xeon).", "HSE06 single point, 4 runs (180 atoms): 538 to 1,555 s each on 16 vCPUs (AMD EPYC, Intel Xeon)."]}